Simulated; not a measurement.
{"fragment": "SiHOC(CH3)(CHC(CH3)(O))", "formula": "SiC5H8O2", "face": "NiSi(010)", "about": "Part of a network of reactions for the thermal atomic layer deposition of NiSi on itself. The slab was cut from the crystal at rev-vdW-DF2's lattice (a = 5.156, b = 3.364, c = 5.600 Å), and is 6.7 Å thick, with its lowest 40% of atoms held and Ni and Si outermost. In rev-vdW-DF2 its surface energy is 16% above that of the lowest face that was tried, (111), at chemical potentials midway between those of the film's equilibria with its two neighbouring solids. In rev-vdW-DF2's tests of this slab with Cl, CO and an adatom, a finer k-mesh than the energies' moved an energy of adsorption by up to 0.01 eV (0.9%), a wider cell (where the site was the same) by 0.05 eV (3.9%), and more held layers by 0.03 eV (2.3%), where the percentages are of those energies' mean size. Large adsorbates in the wide cell also shift the top atoms sideways, by up to 0.5 Å, which those tests don't cover. ", "method": "Plane-wave PAW DFT. rev-vdW-DF2 made the structures and vibrations, from starts that learned potentials proposed, and r²SCAN+rVV10, optB88-vdW and RPBE are single points on those structures. optB88-vdW is close kin to rev-vdW-DF2, so their agreement shows little, and RPBE has no dispersion, so it binds large fragments too weakly. A star marks what is adsorbed. Each fragment is alone in its cell on a clean face, where a film that grows is crowded and rough. Energies are electronic, with no zero-point energy unless they say so. The slab is Ni40Si40, with its lowest 32 atoms held, in a cell of 1.16 nm² by 25 Å, with a dipole correction. Its k-mesh is 2×2 shifted for structures and 3×3 shifted for energies, which are extrapolated from a Gaussian smearing of 0.2 eV. Each energy had a search for lower electronic states. rev-vdW-DF2's also tested for a magnet, and the other methods have spin only where it found one. Free molecules and solids were relaxed in rev-vdW-DF2 too, in cells and meshes of their own, and each method has one cutoff for them and the slab. Atoms count as bonded within 1.22 times the sum of their covalent radii plus 0.1 Å, and hollows of different stacking aren't told apart. Wavenumbers are with the slab held still, so by the reduced mass the stretch of a bond to one of its atoms is too low, by up to about half where that atom is much the lighter.", "search": "The learned potential PET-MAD relaxed 112 starts, which were made by docking it at random sites. It then tried 96 changes to the lowest. Another learned potential relaxed 144 more starts. DFT relaxed 5 of the proposed structures.", "known_errors": ["Against 9 binding energies of H, O and small molecules on Ru, Rh and Ir, derived from measurements, the mean absolute error was 0.33 eV (29% of the mean size) in rev-vdW-DF2, 0.49 (43%) in r²SCAN+rVV10, 0.33 (29%) in optB88-vdW and 0.29 (25%) in RPBE. In rev-vdW-DF2, all of them were too strong. RPBE's error is mostly that of NH₃ and two alkanes, which it binds too weakly or not at all. In rev-vdW-DF2, 7 differences between them of over 0.2 eV (0.61 on average) were 25% off, and 100% had the right sign. So rev-vdW-DF2 missed our pass mark (0.2 eV and 25%, with differences under 50% off and 85% right in sign). Trends between faces are barely tested. No measured case had a halogen, a precursor or a large ligand, or was on Mo or a compound.", "A random 75 early fragments were searched again, about three times as hard and from another seed. In rev-vdW-DF2 that found a state over 0.1 eV lower (3% of a mean formation energy) in 6 of them, by at most 0.8 eV. The larger ones among them had had about 50 to 65 starts on PET-MAD, where later ones have 112."], "first_starts_that_became_something_else_on_PET-MAD": {"cyclo[C(CH3)CHC(CH3)OSiHO]*": 8, "acac* + SiH*": 4, "SiOC(CH3)(CHC(CH3)(O))* + H*": 2, "cyclo[C(CH3)(CHC(CH3)(O))OSiH]*": 2, "others": 6}, "formation_energy_eV": {"reaction": "5 CH4(g) + 2 H2O(g) + SiH4(g) → SiHOC(CH3)(CHC(CH3)(O))* + 10 H2(g)", "rev-vdW-DF2": 2.34, "r²SCAN+rVV10": 2.6, "optB88-vdW": 2.22, "RPBE": 5.03, "range": "2.81 eV, 92% of their mean size (0.38 eV without RPBE)", "signs": "agree"}, "in_rev-vdW-DF2": {"bonded": "C to 1 Si; O to 1 Si (×2); Si to 2 Ni and 1 Si", "bonds_to_the_slab_Å": {"C5–Si(s)": [1.99], "O6–Si(s)": [1.68], "O14–Si(s)": [1.8], "Si15–Ni(s)": [2.25, 2.62], "Si15–Si(s)": [2.4]}, "own_bonds_Å": {"C1–C5": 1.54, "C5–O6": 1.46, "C5–C7": 1.5, "C7–C9": 1.34, "C9–C10": 1.49, "C9–O14": 1.43, "O14–Si15": 1.93, "Si15–H16": 1.5}, "bader_charge_e": -1.64, "bader_charges_e": {"C1": 0.02, "C5": -0.1, "O6": -1.3, "C7": -0.01, "C9": 0.36, "C10": 0.04, "O14": -1.45, "Si15": 1.28}, "work_function_eV": {"clean": 5.01, "with_it": 4.28}, "d_band_centre_of_the_bonded_atoms_when_clean_eV": -1.77, "largest_move_of_a_slab_atom_Å": 0.28, "poses_and_their_eV_above_it_on_the_structures_mesh": [["C to 1 Si; O to 1 Si (×2); Si to 2 Ni and 1 Si", 0.0], ["O to 1 Si; C to 1 Ni; C to 1 Si; Si to 1 Ni and 1 Si", 0.13], ["C to 1 Si; O to 1 Si; C to 1 Ni; Si to 1 Ni and 2 Si", 0.22], ["C to 1 Si; O to 1 Si; C to 1 Ni; Si to 2 Si", 0.25], ["C to 1 Si (×2); O to 1 Si; C to 1 Ni; Si to 2 Ni", 0.36]], "structure_Å": "C1 0.00 0.00 2.77; H2 -0.71 -0.71 2.32; H3 0.40 -0.44 3.70; H4 -0.54 0.93 3.01; C5 1.15 0.27 1.79; O6 1.78 -1.02 1.55; C7 2.16 1.14 2.50; H8 2.72 0.58 3.26; C9 2.42 2.45 2.46; C10 3.36 3.20 3.33; H11 4.15 3.68 2.73; H12 3.83 2.53 4.06; H13 2.82 4.00 3.87; O14 1.81 3.30 1.49; Si15 0.04 4.05 1.42; H16 -0.11 4.14 2.91; Si(s) 0.36 0.98 0.11; Si(s) 2.52 -1.41 0.09; Si(s) 2.64 3.56 -0.09; Si(s) 0.37 6.05 0.13; Ni(s) -1.80 5.17 -0.08; Ni(s) -1.09 2.72 -0.01"}, "run_times": ["a search for a fragment's poses with the learned potential PET-MAD (96 atoms): 1,185 s on 16 vCPUs (Intel Xeon).", "relaxations with a learned potential, and not DFT (96 atoms): 28 s on one shared H100.", "rev-vdW-DF2 relaxation of a slab, 6 runs (80 to 96 atoms): 40 to 262 s each on 16 vCPUs (AMD EPYC, Intel Xeon).", "rev-vdW-DF2 single point on a slab, with a search for lower electronic states, 3 runs (80 to 96 atoms): 38 to 545 s each on 16 vCPUs (AMD EPYC, Intel Xeon).", "r²SCAN+rVV10 single point on a slab, with a search for lower electronic states, 2 runs (80 to 96 atoms): 230 to 477 s each on 16 vCPUs (Intel Xeon).", "optB88-vdW single point on a slab, with a search for lower electronic states, 2 runs (80 to 96 atoms): 35 to 137 s each on 16 vCPUs (AMD EPYC, Intel Xeon).", "RPBE single point on a slab, with a search for lower electronic states, 2 runs (80 to 96 atoms): 28 to 88 s each on 16 vCPUs (AMD EPYC, Intel Xeon).", "rev-vdW-DF2 force constants of an adsorbate by finite differences in the DFT code, 3 runs (96 atoms): 603 to 1,294 s each on 16 vCPUs (AMD EPYC)."]}